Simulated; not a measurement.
{"material": "bilayer FeSe", "family": "van der Waals bilayers", "design": {"layer": "FeSe"}, "joint": "bilayer FeSe", "method": "Two layers in vacuum, at 0 K, with their atoms and lattice relaxed in r²SCAN+rVV10 (PAW, 500 eV, and 700 eV for the lattice). They are also pressed up to 1.2 Å closer and relaxed again, and the lower minimum is kept. Stiffnesses are those between the layers' centres of mass, with each plane of atoms free to move as a whole, and that for shear is the mean of two directions. The parted layers keep the joint's lattice. Where a crystal has two unlike gaps that alternate, only one is calculated. What is given for one layer is the bottom one's, and the top one may differ. A gap under 0.05 eV is given as 0. None is given unless r²SCAN+rVV10's runs agree in each atom's moment and in the direct gap at the zone's centre, and HSE06 keeps the atoms' spins. The starting order of the spins was picked from collinear starts in one layer, in its own cell and three cells of twice the area, by single points in r²SCAN+rVV10. It needn't be the lowest, or the real crystal's. Another order replaces parallel spins, and a larger cell the layer's own, only if it is over 10 meV lower for each magnetic atom. No other spin state of the atoms, noncollinear order, order between the layers, stacking or charge-density wave is sought. The band gaps weren't checked against measurements.", "check_against_measurements": {"summary": "Against the shear modes of few-layer graphene, hBN and 18 stacks of chalcogenides, measured by Raman scattering or pump and probe, the mean shear stiffness was 38% off in a change between two of them, and it met the check's bar only without Bi₂Te₃ (Zhao et al., 2014), which had been set aside beforehand. It was too low in every case, and by 26 to 62% in the tellurides, among them MnBi₂Te₄ (Bartram et al., 2022), the only magnet or ternary, and one crystal's softer direction was threefold off (Froehlicher et al., 2017). Against breathing modes the normal stiffness was too low in 17 of 20 crystals, and most of its error is from Bi₂Te₃ and MnBi₂Te₄, whose measurements others contradict. The gap was 0.15 Å wider on average than 26 bulk crystals' (Crystallography Open Database), or 0.08 Å without the four whose outermost atoms are pnictogens. The work of separation missed its bar, and at 0.19 J/m² off in a change did no better than predicting none.", "properties": {"shear stiffness": {"bar": "met", "least_change_taken_as_resolved": "40%"}, "normal stiffness": {"bar": "missed, with an error in a change of 76% on all 20 crystals, against a bar of 28%, and 104% for predicting no change", "least_change_taken_as_resolved": "80%"}, "gap between the layers": {"bar": "missed, with an error in a change of 0.33 Å, against a bar of 0.15, and 0.64 for predicting no change", "least_change_taken_as_resolved": "0.35 Å"}}, "failed": {"work of separation": "an error in a change of 0.19 J/m², against a bar of 0.10 and 0.19 for predicting no change"}}, "caution": "Some of these results are doubtful; see the notes after them.", "start": "The layers began as they lie in a library's structure of the crystal, which a learned potential had relaxed, or had left as listed if it hardly moved it. Their gap began at 3.05 Å. Once relaxed, they were pressed 1.2 Å closer and relaxed again, which led to the same energy, within 0.002 J/m².", "spins": "Each layer of the joint began with 2 of its 4 magnetic atoms reversed, in a cell of twice the area. In the relaxed bilayer the magnetic atoms' moments, by Hirshfeld's division, have sizes of 3.04 μB on Fe. The cell's net moment is 0.00 μB.", "k_mesh": [10, 10], "values": {"normal_stiffness_GPa_per_nm": 50.9, "breathing_mode_per_cm": 31.2, "breathing_mode_share_of_rigid_motion": 1.0, "shear_stiffness_GPa_per_nm": 21.8, "shear_modes_per_cm": [19.7, 21.1], "gap_between_outermost_nuclei_angstrom": 2.689, "nearest_atoms": "Se–Se", "nearest_distance_angstrom": 3.8, "work_of_separation_J_per_m2": 0.297, "rigid_pull_angstrom_and_J_per_m2": [[-0.3605, 0.0469], [-0.1805, 0.0101], [-0.0005, 0.0], [0.1795, 0.0073], [0.3595, 0.0251], [0.5395, 0.0482], [0.7195, 0.0734], [0.8995, 0.0984], [1.0795, 0.1219]], "one_layer_as_it_lies_in_the_joint": {"method": "HSE06 without spin–orbit coupling", "band_gap_eV": 1.81}, "bilayer": {"method": "HSE06 without spin–orbit coupling", "band_gap_eV": 1.66}}, "structure_before_relaxing": {"lattice_angstrom": [[5.2563, 0.0, 0.0], [0.0, 5.2563, 0.0], [0.0, 0.0, 22.68]], "symbols": ["Fe", "Se", "Fe", "Se", "Fe", "Se", "Fe", "Se", "Fe", "Se", "Fe", "Se", "Fe", "Se", "Fe", "Se"], "positions_angstrom": [[2.628, 0.0, 8.419], [1.314, 1.314, 7.021], [0.0, 0.0, 8.419], [1.314, 3.942, 9.816], [0.0, 2.628, 8.419], [3.942, 3.942, 7.021], [2.628, 2.628, 8.419], [3.942, 1.314, 9.816], [2.628, 0.0, 14.261], [1.314, 1.314, 12.864], [0.0, 0.0, 14.261], [1.314, 3.942, 15.659], [0.0, 2.628, 14.261], [3.942, 3.942, 12.864], [2.628, 2.628, 14.261], [3.942, 1.314, 15.659]], "layer": [0, 0, 0, 0, 0, 0, 0, 0, 1, 1, 1, 1, 1, 1, 1, 1], "starting_moments_muB": [3.5, 0.0, 3.5, 0.0, -3.5, 0.0, -3.5, 0.0, 3.5, 0.0, 3.5, 0.0, -3.5, 0.0, -3.5, 0.0]}, "structure": {"lattice_angstrom": [[5.3809, 0.0, 0.0], [0.0, 5.6547, 0.0], [0.0, 0.0, 22.68]], "symbols": ["Fe", "Se", "Fe", "Se", "Fe", "Se", "Fe", "Se", "Fe", "Se", "Fe", "Se", "Fe", "Se", "Fe", "Se"], "positions_angstrom": [[2.69, 0.0, 8.554], [1.345, 1.414, 7.114], [0.0, 0.0, 8.554], [1.345, 4.241, 9.996], [0.0, 2.827, 8.554], [4.036, 4.241, 7.114], [2.69, 2.827, 8.554], [4.036, 1.414, 9.996], [2.69, 0.0, 14.126], [1.345, 1.414, 12.685], [0.0, 0.0, 14.126], [1.345, 4.241, 15.567], [0.0, 2.827, 14.126], [4.036, 4.241, 12.685], [2.69, 2.827, 14.126], [4.036, 1.414, 15.567]], "layer": [0, 0, 0, 0, 0, 0, 0, 0, 1, 1, 1, 1, 1, 1, 1, 1], "moments_muB": [3.04, 0.0, 3.04, 0.0, -3.04, 0.0, -3.04, 0.0, 3.04, 0.0, 3.04, 0.0, -3.04, 0.0, -3.04, 0.0]}, "notes_on_the_results": {"warnings": ["The band gaps are those of this static order of the spins, and the bilayer's can depend strongly on the order between its layers. r²SCAN and HSE06 can give ordered moments, and with them a gap, to a crystal that is really a metal. Bulk FeSe is such a metal, with no magnetic order."]}, "run_times": ["r²SCAN+rVV10 relaxation of the lattice in the DFT code, 2 runs (16 atoms): 135 to 242 s each on 32 vCPUs (AMD EPYC, Intel Xeon).", "r²SCAN+rVV10 relaxation, 3 runs (8 to 16 atoms): 16 to 32 s each on 32 vCPUs (Intel Xeon).", "r²SCAN+rVV10 single points, 42 runs (16 atoms): 9 to 57 s each on 32 vCPUs (AMD EPYC, Intel Xeon).", "r²SCAN+rVV10 and HSE06 band edges (8 atoms): 87 s on 16 vCPUs (Intel Xeon).", "r²SCAN+rVV10 and HSE06 band edges (16 atoms): 79 s on 32 vCPUs (Intel Xeon)."]}